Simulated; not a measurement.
{"formula": "CsCeCdSe3", "space_group": "Cmcm", "property": "the band gap in the modified Becke–Johnson potential, a semilocal stand-in for a hybrid", "method": {"name": "the mBJ potential, starting from the crystal as relaxed in r²SCAN+rVV10", "program": "VASP 6.6.1", "in_general": "Tran and Blaha's potential (2009) is made for gaps. It is self-consistent on the ground state's structure and magnetic order, without spin–orbit coupling. In our tests against measured gaps, it erred by 0.2 eV without bias for 29 common s–p semiconductors, where r²SCAN was 0.55 too low. mBJ averaged 0.7 too low for wide-gap insulators, 0.4 for empty d shells and 1.3 for copper(I). Open d shells can be far off. VASP gives the potential and its levels, and our own scripts find the band edges."}, "values": {"band_gap_in_mBJ_in_eV": null, "excess_of_the_least_direct_gap_over_the_band_gap_in_mBJ_in_eV": null}, "structure": {"cell": {"a": 4.396, "b": 15.705, "c": 11.422}, "sites": [["Cs", "4c", 0, 0.2573, 0.25], ["Ce", "4a", 0, 0, 0], ["Cd", "4c", 0, 0.5404, 0.25], ["Se", "4c", 0, 0.9396, 0.25], ["Se", "8f", 0, 0.3761, 0.5527]], "relaxed_in": "r²SCAN+rVV10", "starting_structure": "a measured one from the Crystallography Open Database"}, "notes_on_the_results": {"notes": ["Band gap in mBJ, by VASP, on the structure and in the magnetic order that r²SCAN+rVV10 gave: not settled, since the electrons did not reach self-consistency. VASP's last run ended with a residual of 0.0984 in the density, where under 0.02 is needed."]}, "run_times": {"this_calculation": ["VASP, mBJ ground state and band-edge search, including its r²SCAN start, with its SCF unconverged (24 atoms, 12 k-points, spin-polarised): 74 min on 16 vCPUs (Intel Xeon)."]}}